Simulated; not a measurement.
{"formula": "YMnO3", "space_group": "P6_3cm", "property": "the paramagnet's gap, local moments and mass enhancement, from its d electrons' repulsion", "method": {"name": "DFT+DMFT, starting from the crystal as relaxed in r²SCAN+U (U = 1.7 eV on Mn)", "program": "w2dynamics 1.1.5; Quantum ESPRESSO 7.5; TRIQS 4.0.2", "settings": {"double_counting": "following", "kelvin": 600, "anion_u": true}, "run_in": "r²SCAN+DMFT at 600 K", "by_quantity": ["band gap: r²SCAN+DMFT at 600 K, paramagnetic"], "in_general": "Dynamical mean-field theory solves open d shells' density–density repulsion by quantum Monte Carlo, without magnetic order, spin–orbit coupling or correlations between atoms. It starts from DFT, with a fixed U lowering anions' p levels. U is from linear response (±0.5 eV), and J 70% of the atom's. Gaps are mostly within 1 eV of measurement (Fe₂O₃'s is nearly doubled), γ within about threefold. Some Mott insulators stay metallic. Its bands are r²SCAN's, or PBEsol's if that loop fails, lets a d count run away or loses a high spin. In our tests its gaps on r²SCAN's and PBEsol's bands differed by up to about 0.8 eV, either way. On r²SCAN's its γ was lower in 9 of 10 metals, typically by 15%, and so further below measurement in 8. On r²SCAN's bands over a third of the high-spin oxides of Mn, Fe and Co didn't settle, and so got no values. On PBEsol's, the fluoride MnF₂'s gap is 2 to 4 eV too narrow. Quantum ESPRESSO gives the bands and U. TRIQS gives the orbitals and lattice sums, and w2dynamics the Monte Carlo, which TRIQS repeats. Our own scripts run the loop, fit the self-energy, and derive gaps, masses and γ.", "caveats": ["A broad band may give none, though it holds many states. The gap is found from a self-energy that is continued from imaginary frequencies, so gaps that differ by under about 0.4 eV may differ only by noise.", "Hund's coupling, the double counting and the use of a U on anions were chosen here to suit measured gaps, masses and heat capacities, perhaps including this crystal's."]}, "notes": ["DFT+DMFT of the paramagnet at 600 K, by w2dynamics and TRIQS on Quantum ESPRESSO's r²SCAN bands without spin (with a GGA's pseudopotentials). The p levels are lowered by a fixed U, from linear response in other compounds: 8 eV on O. The d shells have U from linear response in PBEsol and J at 70% of the free atom's: 6.8 and 0.76 eV for Mn."], "values": {"paramagnet's_state_by_DMFT_(insulator_semimetal_bad_metal_damped_metal_or_Fermi_liquid)": "insulator", "paramagnet's_gap_by_DMFT_in_eV": 1.9, "magnetic_ions'_share_of_the_states_at_the_poorer_edge_of_the_gap_by_DMFT_taken_as_0_if_there_is_no_gap_or_a_wide_band_sets_it_in_%": 65, "mass_enhancement_by_DMFT": null, "electronic_heat_capacity_coefficient_γ_by_DMFT_per_formula_unit_in_mJ/(mol_K²)": null, "paramagnet's_largest_lasting_local_moment_along_one_axis_by_DMFT_in_μB": 3.9, "largest_instantaneous_local_moment_along_one_axis_by_DMFT_in_μB": 3.96}, "structure": {"cell": {"a": 6.138, "c": 11.446}, "sites": [["Y", "2a", 0, 0, 0], ["Y", "4b", "1/3", "2/3", 0.044], ["Mn", "6c", 0.3338, 0, 0.2753], ["O", "2a", 0, 0, 0.2986], ["O", "4b", "1/3", "2/3", 0.2561], ["O", "6c", 0.3066, 0, 0.1122], ["O", "6c", 0.3596, 0, 0.4383]], "relaxed_in": "r²SCAN+U (U = 1.7 eV on Mn)", "starting_structure": "a measured one from the Crystallography Open Database"}, "notes_on_the_results": {"notes": ["The paramagnet is an insulator, with a gap of 1.9 eV, where the bands have none. In their nearest 0.5 eV, the main bodies of states are 65% Mn d on the filled side and 68% Mn d on the empty one.", "Mn's d shell holds 4.67 electrons with its share of the bonds (5.09 in the bands), and that number fluctuates by ±0.66. Electrons in each orbital, lowest level first (x lies along a, and z at right angles to a and b): dyz 1.05; dxz 1.06; dx²−y² 1.05; dxy 1.05; dz² 0.46.", "Mn's moment is 3.96 μB at any instant, as a root mean square along one axis, and 3.88 μB of that lasts rather than being screened. Its d states peak at about −2.2 and +2.4 eV from the middle of the gap. Peaks that lie over 1 eV away are rough, and may merge. A broad band may give none, though it holds many states. The gap is found from a self-energy that is continued from imaginary frequencies, so gaps that differ by under about 0.4 eV may differ only by noise."], "on_the_method": {"caveats": ["Its ground state is ferrimagnetic by opposed spins, unequal in size or number, on sites that are all alike in the starting structure."]}}, "run_times": {"this_calculation": ["Quantum ESPRESSO, DFPT@PBEsol linear-response Hubbard U with its ground state (30 atoms, 1 perturbed atom, coarse k- and q-meshes): 12 min on 16 vCPUs (AMD EPYC)."]}}